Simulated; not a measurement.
{"formula": "RbLuZnO3", "space_group": "Cmcm", "property": "refractive index and optical absorption", "method": {"name": "r²SCAN by independent particles, moved to HSE06's gap, without excitons, local fields, phonons or spin–orbit coupling", "program": "dft", "known_error": "In our tests on 54 crystals with direct gaps over 1.2 eV, it missed the refractive index measured below the gap by 3% on average, while Abbe numbers were about a quarter too high, and absorption near the edge was often only half the measured."}, "notes": ["r²SCAN puts lutetium's filled 4f level too high, so it may form the valence top here or mix into it, where a real crystal's doesn't.", "The remaining notes are on the crystal's structure and ground state.", "The gap in r²SCAN is typically 20 to 30% too narrow, by our tests."], "caution": "Some of these results are doubtful; see the notes after them.", "values": {"refractive_index_at_long_wavelengths": 1.8, "electronic_permittivity": 3.23, "refractive_index_at_589_nm": 1.83, "refractive_index_at_589_nm_by_polarisation": {"along a": 1.85, "along b": 1.77, "along c": 1.86}, "birefringence_at_long_wavelengths": 0.081, "birefringence_at_589_nm": 0.086, "abbe_number": 39, "onset_of_direct_absorption_at_1_per_μm_eV": 4.46, "onset_above_band_gap_eV": 0.12, "onset_of_direct_absorption_at_10_per_μm_eV": 5.59, "direct_absorption_at_589_nm_per_μm": 0, "efficiency_of_an_ideal_solar_cell_0.5_μm_thick_by_direct_absorption_percent": 0.0}, "structure": {"cell": {"a": 3.461, "b": 12.807, "c": 8.915}, "sites": [["Rb", "4c", 0, 0.2804, 0.25], ["Lu", "4a", 0, 0, 0], ["Zn", "4c", 0, 0.5573, 0.25], ["O", "4c", 0, 0.9681, 0.25], ["O", "8f", 0, 0.3929, 0.5502]], "relaxed_in": "r²SCAN", "starting_structure": "a calculated one from the Open Quantum Materials Database"}, "ground_state": {"method": "r²SCAN", "program": "dft", "energy_above_hull_meV_per_atom": 63, "magnetic_order": "none"}, "notes_on_the_results": {"notes": ["Every transition is moved up by 1.17 eV, which makes the least direct gap 4.41 eV, as in HSE06. The band gap in HSE06 is 4.34 eV, and without phonons nothing is absorbed between the two.", "The transition across r²SCAN's least direct gap, at Γ, is allowed: its Kane energy 2|p|²/m is 1.10 eV, as a mean over polarisations (0.00 along a, 3.3 along b and 0.00 along c). Another strong transition lies only 0.10 eV higher, and isn't counted.", "Some polarisation reaches 1 per μm at 4.42 eV, and at 4.51 eV all of them do, a spread of 0.10 eV. By axis, it is first reached at 4.51 eV along a, 4.42 eV along b and 4.47 eV along c.", "Up to 11 eV, the mean ε₂, smoothed by 0.1 eV, has peaks of 4.1 at 8.5 eV and 3.9 at 9.5 eV.", "Spin–orbit coupling, which is left out, narrows the band gap by 0.07 eV, and may move the onsets by as much.", "The onsets share the error of HSE06's gap. In our tests on crystals other than halides to which it gave 4 to 6 eV, HSE06 missed 14 measured band gaps by 0.4 eV on average, nearly always too narrow, and 28 edges of absorption by as much, either way."]}, "run_times": {"this_property": ["HSE06 single point with band energies (12 atoms, 48 k-points, bands at 1 k-point): 24 s on 16 vCPUs (Intel Xeon).", "r²SCAN single point with independent-particle optics (12 atoms, 96 k-points, 115 bands, k·p interpolation between the k-points): 73 s on 4 vCPUs (Intel Xeon).", "r²SCAN single point with independent-particle optics (12 atoms, 96 k-points, 1 k-point for the optics, 31 empty bands): 34 s on 4 vCPUs (Intel Xeon).", "Together these used 14 vCPU-minutes."]}}